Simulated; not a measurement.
{"formula": "Ti3CuC", "space_group": "Cmcm", "property": "plasma frequency and Fermi velocity", "method": {"name": "r²SCAN", "program": "The DFT code and BoltzTraP2 26.3.1", "known_error": "In our tests on 28 metals, its plasma frequencies missed the measured ones by 13% in the median and were mostly too high, most of all in the magnets Fe and FeSn, at 1.7 and 2.6 times the measured."}, "notes": ["BoltzTraP2 interpolated the bands from 264 irreducible k-points. The sums over the Fermi surface are at 300 K, without spin–orbit coupling. The plasma frequency is Drude's, unscreened. All electrons are taken to have one mean free path λ, which isn't calculated. Correlations that make electrons heavier are left out."], "values": {"plasma_frequency_eV": 2.65, "rms_fermi_velocity_1e5_m_per_s": 2.55, "resistivity_times_mean_free_path_1e-16_ohm_m2": 18.4, "lowest_plasma_frequency_eV": 2.14, "highest_plasma_frequency_eV": 3.15, "resistivity_times_mean_free_path_along_best_axis_1e-16_ohm_m2": 13.9, "resistivity_times_mean_free_path_along_worst_axis_1e-16_ohm_m2": 27.9}, "structure": {"cell": {"a": 3.086, "b": 10.588, "c": 8.284}, "sites": [["Ti", "4c", 0, 0.053, 0.25], ["Ti", "8f", 0, 0.3721, 0.0541], ["Cu", "4c", 0, 0.7495, 0.25], ["C", "4a", 0, 0, 0]], "relaxed_in": "r²SCAN", "starting_structure": "a calculated one from the Alexandria database"}, "ground_state": {"method": "r²SCAN", "program": "dft", "energy_above_hull_meV_per_atom": 16, "magnetic_order": "none"}, "notes_on_the_results": {"notes": ["The plasma frequency is 3.15 eV along a, 2.56 along c and 2.14 along b, with a root mean square of 2.65. On their own k-mesh, these sums have 0.56 states per eV and atom at the Fermi level.", "The resistivity times λ is 13.9 × 10⁻¹⁶ Ω m² along a, 18.2 along c and 27.9 along b, with a harmonic mean of 18.4."]}, "run_times": {"this_property": ["r²SCAN single point with band energies, 3 runs (10 atoms, 432 k-points): from 7 s (bands at 120 k-points) to 17 s (bands at 264 k-points) on 16 vCPUs (AMD EPYC), summing to 39 s.", "BoltzTraP2, band interpolation and Boltzmann transport, 2 runs (10 atoms, 7 bands): 3 s (264 irreducible k-points) and 4 s (120 irreducible k-points) on 4 vCPUs (AMD EPYC).", "Together these used 11 vCPU-minutes."]}}